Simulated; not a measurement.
{"formula": "Be2C", "space_group": "Fm-3m", "property": "the elastic constants, and the bulk, shear and Young's moduli", "method": {"name": "small strains, starting from the crystal as relaxed in RPBE", "program": "our DFT code", "run_in": "RPBE", "as_run": ["Our DFT code strained the relaxed crystal, in RPBE."], "in_general": "The cell is strained slightly along each independent direction, its atoms are relaxed, and the elastic constants are read from the stresses, in the ground state's own method and magnetic order. The moduli are Hill's means for a dense polycrystal at 0 K. They say how a perfect crystal gives at first, and nothing of when it yields or breaks. Our DFT code, VASP or ABINIT gives the forces and stresses, and our own scripts fit the constants to them. Outside our DFT code they also relax the atoms, and they correct VASP's stress for its cutoff."}, "notes": ["Our DFT code strained the relaxed crystal, in RPBE."], "structure": {"cell": {"a": 4.359}, "sites": [["Be", "8c", 0.25, 0.25, 0.25], ["C", "4a", 0, 0, 0]], "relaxed_in": "RPBE", "starting_structure": "a measured one from the Crystallography Open Database"}, "values": {"bulk_modulus_in_GPa": 194, "shear_modulus_in_GPa": 221, "Young's_modulus_in_GPa": 481}, "notes_on_the_results": {"notes": ["Elastic constants in GPa (atoms relaxed under strains of about 1%): C₁₁ = 555, C₁₂ = 14.1, C₄₄ = 193.", "A polycrystal, by Hill's mean: bulk modulus 194 GPa, shear modulus 221 GPa, Young's modulus 481 GPa, Poisson's ratio 0.09."]}, "run_times": {"this_calculation": ["Our DFT code, RPBE relaxation in a fixed cell for the elastic constants, 2 runs (3 atoms, 10×10×10 k-mesh, 3 steps): 1 s each on 4 vCPUs (AMD EPYC)."]}}